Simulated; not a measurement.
{"property": "XPS core-level shifts at a defect", "host": "zinc-blende AlAs", "formula": "AlAs", "space_group": "F-43m", "defect": "C on a site of As next to Te on a site of As", "symbol": "C_As–Te_As(0)", "charge": 0, "series": ["Core-level shifts of C in zinc-blende AlAs", "Core-level shifts of Te in zinc-blende AlAs", "Core-level shifts of the host's atoms around a guest on a site of As next to Te on a site of As in zinc-blende AlAs"], "method": "Every value is calculated by DFT, and not measured, in the plane-wave PAW program VASP 6.6.1. The cell has 216 sites, on a lattice from r²SCAN in our DFT code, with one mean-value k-point, a cutoff of 410 eV and the PAW files Al_GW, As_GW, C and Te_GW. The start is the lowest state of this charge in an earlier search of many sites, shapes and spins, in r²SCAN and HSE06. Its relaxation is in the meta-GGA r²SCAN, as a closed shell. That state's bonds, charges and core levels are used to choose at most three atoms, within 5.5 Å of the defect. On that structure, r²SCAN, the screened hybrid HSE06 and the GGA PBEsol give each one's binding energy as the difference of two total energies (ΔSCF), without and with a whole core hole. Its electron leaves the cell, the valence electrons relax, and the atoms and the other core electrons are held. The hole has no spin, and there is no spin–orbit coupling. Such an energy holds a constant of the PAW file, so only its shift is given, from a reference in the same supercell. Our own code aligns each cell with the perfect one by its far atoms' core levels, and takes out the potential of a charged defect's images, as Kumagai and Oba's point charges (Phys. Rev. B 89, 195205) in the crystal's calculated static permittivity. Bader charges are from critic2, with the smooth valence density summed in the whole density's basins, so they can differ from all-electron ones. The warm-ups start from neutral atoms' density, which in a charged cell draws a harmless warning from VASP's mixer (BRMIX).", "definitions": "A positive shift is to a higher binding energy. It's that between two peaks of one sample, with one Fermi level, in the limit of few defects. A defect that moves the Fermi level also moves all the peaks together, which isn't counted. A charged defect's own potential is counted, with no screening by free carriers or by a nearby defect of the other sign. The initial-state part is from the Kohn–Sham core level in the ground state, and the screening part is the rest, which is negative where the electrons screen the hole better than at the reference. The final state is the one that an SCF with a closed shell reached, and there are no satellites, widths or intensities. Few atoms lie beside a dilute defect, so a shift doesn't show that its peak could be seen. A small v is a vacancy.", "lab_check": "This method missed its lab check, whose mark was a mean miss of 25%. On 36 shifts of a host's atom with one or two known bonds changed, r²SCAN's mean miss was 0.63 eV, or 56% of the measured shifts' mean size (59% in HSE06 and 52% in PBEsol). Of the 34 that were measured at 0.3 eV or more, it gave 33 the right sign and 1 almost no shift, but it gave the smaller shift of Si–H in silicon the wrong sign. All are lines of O, C, Si, Ge or As, so no metal's line was checked, and none was measured at a lone defect in a bulk crystal. They are of the same bond at a surface, at an interface or in a film, where its strain, screening and charge differ. Our shift was too large in 13 of the 14 where our defect was charged (mostly O–H), and too small in 15 of the 22 where it was neutral. On 6 shifts between two forms of a guest, mostly in heavily doped or implanted samples, r²SCAN's mean miss was 2.55 eV (89%), with every sign right. Most of that miss is from two shifts in SiO₂ between forms of opposite charge, which it made about 2.5 times too large.", "known_error": "In our tests in r²SCAN, a cell about twice as large moved 35 shifts at 16 charged defects by a mean 0.02 eV (1.5% of their mean size) and at most 0.08, and 12 shifts at 6 neutral ones by a mean 0.04 eV (6%) and at most 0.15, at a deep defect in silicon. A cutoff of 600 eV with harder PAW files for the light elements moved 20 shifts by a mean 0.01 eV (0.7%). Like atoms' core levels in the perfect cells differ by up to 0.04 eV, and mostly by under 0.01, so a shift of under 0.1 eV means little. Searching 61 defects again, with three times the random moves, found a lower state at 7 of their 183 stable charges (4%).", "notes": ["With one k-point, atoms that should be alike beside a deep defect in silicon can differ in their places and shifts, and the most shifted of them is the one given. This host has shown the same error.", "In our tests on a few gas molecules, the frozen core of this PAW file for Al put two Al 2p shifts a mean 0.15 eV (12%) off all-electron ΔSCF's in PySCF."], "lines": [{"line": "C 1s", "atom": "C1", "which": "the defect's own C", "neighbours_in_r²SCAN": "4 Al at 1.99 to 2.02 Å", "Bader_charge_in_r²SCAN_e": -2.79, "against": "the line of C_As(-1) in the same crystal", "shift_eV": {"r²SCAN": 0.36, "HSE06": 0.36, "PBEsol": 0.34}, "agreement_between_methods": "The three methods agree on the sign. They span 0.02 eV, or 6% of their mean size.", "parts_in_r²SCAN_eV": {"initial_state": 0.36, "screening": 0.0}, "alignment_and_images_included_in_r²SCAN_eV": 0.26, "reference_sites_in_r²SCAN": [{"neighbours": "4 Al at 2.01 to 2.02 Å", "Bader_charge_e": -2.78}]}, {"line": "Te 3d", "atom": "Te2", "which": "the defect's own Te", "neighbours_in_r²SCAN": "4 Al at 2.67 to 2.77 Å", "Bader_charge_in_r²SCAN_e": -1.41, "against": "the line of Te_As(+1) in the same crystal", "shift_eV": {"r²SCAN": -0.38, "HSE06": -0.38, "PBEsol": -0.36}, "agreement_between_methods": "The three methods agree on the sign. They span 0.02 eV, or 5% of their mean size.", "parts_in_r²SCAN_eV": {"initial_state": -0.37, "screening": -0.01}, "alignment_and_images_included_in_r²SCAN_eV": -0.25, "reference_sites_in_r²SCAN": [{"neighbours": "4 Al at 2.69 Å", "Bader_charge_e": -1.42}]}, {"line": "Al 2p", "atom": "Al3", "which": "the Al whose bonds the defect changes most, or one of several such, which is on or near a site of its own, 2.0 Å from the nearest part of the defect", "neighbours_in_r²SCAN": "1 C at 1.99 Å, 2 As at 2.50 Å and 1 Te at 2.77 Å", "Bader_charge_in_r²SCAN_e": 2.04, "against": "the line of Al in the perfect crystal", "shift_eV": {"r²SCAN": 0.27, "HSE06": 0.29, "PBEsol": 0.25}, "agreement_between_methods": "The three methods agree on the sign. They span 0.04 eV, or 15% of their mean size.", "parts_in_r²SCAN_eV": {"initial_state": 0.15, "screening": 0.12}, "alignment_and_images_included_in_r²SCAN_eV": 0.01, "reference_sites_in_r²SCAN": [{"neighbours": "4 As at 2.46 Å", "Bader_charge_e": 1.99}]}], "structure_in_r²SCAN": {"shape": "One C lies on a 4-fold site of As, with 4 Al at 1.99 to 2.02 Å. One Te lies on a 4-fold site of As, with 4 Al at 2.67 to 2.77 Å. Those two atoms are 3.98 Å apart.", "largest_force_eV_per_Å": 0.02, "triplet_above_the_closed_shell_at_this_structure_and_k_point_eV": 2.03, "nearest_and_most_shifted_atoms": {"columns": "atom, x, y and z (Å from the defect's middle), Bader charge (e), and initial-state shift (eV; Al 2p, As 3d, C 1s and Te 3d) from its own site in the perfect crystal, or for one of the defect's own atoms from its reference", "rows": ["C1 -0.006 1.408 -1.408 -2.79 +0.36", "Te2 0.006 -1.408 1.408 -1.41 -0.37", "Al3 1.272 0.332 -0.332 +2.04 +0.15", "Al4 -1.165 2.563 -0.224 +2.06 -0.06", "Al5 -1.165 0.224 -2.563 +2.06 -0.06", "Al6 1.153 2.580 -2.579 +2.06 -0.14", "Al7 -1.561 0.078 2.981 +1.97 +0.23", "Al8 -1.561 -2.981 -0.078 +1.97 +0.23", "Al9 1.520 -2.982 2.982 +1.97 +0.34", "As10 2.748 1.400 -4.141 -1.98 -0.12", "As11 2.748 4.141 -1.400 -1.98 -0.12", "As12 -0.002 4.152 -4.152 -1.99 -0.13", "As13 -2.774 4.136 -1.358 -1.98 -0.12", "As14 -2.775 1.358 -4.136 -1.98 -0.12", "As15 -0.034 4.143 1.380 -1.98 -0.09", "As16 -0.035 -1.380 -4.143 -1.98 -0.09", "As17 -0.025 -4.317 4.317 -1.99 +0.15", "Al18 -1.438 5.605 -2.798 +1.99 -0.14", "Al19 -1.438 2.798 -5.605 +1.99 -0.14"]}, "references": {"C_As(-1)": "One C lies on a 4-fold site of As, with 4 Al at 2.01 to 2.02 Å.", "Te_As(+1)": "One Te lies on a 4-fold site of As, with 4 Al at 2.69 Å."}, "primitive_cell_Å": ["2.8394 -2.8394 0.0000", "-2.8394 0.0000 -2.8393", "2.8394 2.8394 0.0000"], "supercell_matrix": [[-3, -6, -3], [-3, 0, 3], [-3, 0, -3]], "nearest_image_Å": 17}, "run_times": ["r²SCAN relaxation in VASP, with core levels and a triplet's single point, 3 runs (216 atoms): 725 to 1,531 s each on 16 vCPUs (AMD EPYC, Intel Xeon).", "r²SCAN relaxation of the perfect cell in VASP, with core levels (216 atoms): 523 s on 16 vCPUs (AMD EPYC).", "r²SCAN single point in VASP, and its Bader charges in critic2, 4 runs (216 atoms): 444 to 734 s each on 16 vCPUs (AMD EPYC).", "r²SCAN single points without a core hole and with each, in VASP, from a semilocal warm-up, 5 runs (216 atoms): 763 to 2,613 s each on 16 vCPUs (AMD EPYC, Intel Xeon).", "HSE06 single point without a core hole, in VASP, from a semilocal warm-up, 4 runs (216 atoms): 1,238 to 2,268 s each on 16 vCPUs (AMD EPYC).", "HSE06 single point with a core hole, in VASP, from a semilocal warm-up, 7 runs (216 atoms): 1,453 to 2,735 s each on 16 vCPUs (AMD EPYC, Intel Xeon).", "PBEsol single points without a core hole and with each, in VASP, from a semilocal warm-up, 5 runs (216 atoms): 350 to 784 s each on 16 vCPUs (AMD EPYC, Intel Xeon).", "PBEsol single point without a core hole, in VASP, from a semilocal warm-up (216 atoms): 235 s on 16 vCPUs (AMD EPYC)."]}